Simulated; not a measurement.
{"formula": "LaNiIr", "space_group": "P-6m2", "property": "optical response and colour of a metal", "method": {"name": "r²SCAN", "program": "dft", "known_error": "In our tests on 21 metals, its reflectance near 633 nm missed the measured one by 4 percentage points in the median, but by 19 to 28 in copper, TiN and AuAl₂, and in an earlier test by 38 in VN."}, "notes": ["The spectrum is that of independent particles, without local fields or spin–orbit coupling. The free electrons' damping isn't calculated, but taken as 0.1 eV. The transitions between bands are smeared by 0.1 eV, and their lifetimes, which would smooth peaks and dips, are left out.", "A reflectance is a flat surface's at normal incidence, and the colour is that of its mirror reflection in daylight. They and ε are means over polarisations. The film is free-standing and has that mean ε, and the sunlight is AM1.5G. The sphere is far smaller than the wavelength, and a value for a range is a mean over photon energy. The dip is the lowest clear local minimum from 390 to 750 nm, and its place is only rough.", "r²SCAN misplaces the f levels of La, so the transitions from or to them are unreliable.", "The lowest plasmon is taken as the first energy at which ε₁ rises through zero with an ε₂ under 2, or under 5 if that zero is sharp. The strongest peak of energy loss can lie far higher. Over 8 eV ε₁ often grazes zero, so the plasmon can be many eV wide, and another zero could have counted. Its energy hasn't been tested against measurement."], "values": {"unscreened_plasma_energy_of_free_electrons_eV": 1.8, "least_unscreened_plasma_energy_over_polarisations_eV": 1.65, "polarisation_of_plasmon_and_onset": "along c", "lowest_plasmon_eV": 9.94, "interband_onset_eV": null, "reflectance_percent": {"450 nm": 60, "550 nm": 55, "633 nm": 60, "650 nm": 61}, "permittivity_at_633_nm": {"ε1": -0.82, "ε2": 30}, "dip_in_reflectance": {"wavelength_nm": 550, "reflectance_percent": 55}, "interband_ε2": {"0.5 eV": 7.9, "0.75 eV": 34, "1 eV": 37, "1.25 eV": 34, "1.5 eV": 38, "2 eV": 28, "3 eV": 19, "5 eV": 8.0}, "plasmonic_quality_−ε1/ε2_at_633_nm": 0.03, "colour_CIELAB": {"L*": 80, "a*": 3, "b*": -3, "C*": 4}, "sunlight_absorbed_by_an_opaque_piece_percent": 42, "daylight_through_a_10_nm_film_percent": 17, "width_of_hyperbolic_range_eV": 0.0, "absorption_of_a_small_sphere_in_water_um2_per_um3": {"400 to 700 nm": 10, "700 to 1350 nm": 2.6}, "mean_interband_ε2_from_800_to_2500_nm": 32}, "structure": {"cell": {"a": 4.147, "c": 4.116}, "sites": [["La", "1a", 0, 0, 0], ["Ni", "1d", "1/3", "2/3", 0.5], ["Ir", "1f", "2/3", "1/3", 0.5]], "relaxed_in": "r²SCAN", "starting_structure": "a calculated one from the Alexandria database"}, "ground_state": {"method": "r²SCAN", "program": "dft", "energy_above_hull_meV_per_atom": 33, "magnetic_order": "none"}, "notes_on_the_results": {"notes": ["The free electrons' plasma energy is 1.80 eV (1.6 across c and 2.1 along c). The plasmon is given for light polarised along c, where the crystal conducts best. That polarisation's ε₁ first rises through zero at 0.38 eV, but with an ε₂ of 11 that is too damped to count as a plasmon. The lowest zero that is sharp, or has little loss, is the plasmon at 9.94 eV.", "Up to 8 eV, the mean ε₂ of the transitions between bands has a local peak of 41 at 1.7 eV. For light polarised along c, the ε₂ of the transitions between bands is already over 1 at 0.3 eV, the lowest energy that is looked at, so no onset is given. A clear window, in which it stays under 1 just above the plasmon, is looked for only where the plasmon lies under 5 eV.", "At 633 nm, by axis, ε is −3.9 + 34i across c and 5.4 + 21i along c. Depending on the polarisation, it reflects 64% across c and 51% along c, a contrast of 13 points.", "The absorption of a small sphere of it in water has no strong, clear peak between 0.5 and 5 eV, but rises to 64 μm² per μm³ by 5 eV. The sphere's plasmon needs ε₁ near −3.5 and a small ε₂.", "From 1.83 eV to 2.76 eV, ε₁ is negative for one polarisation and positive for another, and that is the widest of several such stretches. But to count as hyperbolic it has to be larger in size than ε₂ in both, and no such range is 0.05 eV wide. Within that stretch it comes nearest at 2.68 eV, where ε is −4.0 + 26i across c and 4.1 + 27i along c.", "The remaining notes are on the crystal's structure and ground state.", "Another structure of this formula, one from Alexandria in space group Imma, lies 27 meV per atom below the crystal.", "Spin–orbit coupling takes the ground state's density of states at the Fermi level from 0.33 to 0.25 per eV per atom."]}, "run_times": {"this_property": ["r²SCAN single point with independent-particle optics (3 atoms, 11×11×11 k-mesh, 65 bands, k·p interpolation between the k-points): 44 s on 4 vCPUs (Intel Xeon)."]}}